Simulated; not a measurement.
{"formula": "BaSr4Ir", "space_group": "C2/c", "property": "plasma frequency and Fermi velocity", "method": {"name": "r²SCAN", "program": "The DFT code and BoltzTraP2 26.3.1", "known_error": "In our tests on 28 metals, its plasma frequencies missed the measured ones by 13% in the median and were mostly too high, most of all in the magnets Fe and FeSn, at 1.7 and 2.6 times the measured."}, "notes": ["BoltzTraP2 interpolated the bands from 814 irreducible k-points. The sums over the Fermi surface are at 300 K, without spin–orbit coupling. The plasma frequency is Drude's, unscreened. All electrons are taken to have one mean free path λ, which isn't calculated. Correlations that make electrons heavier are left out.", "These are the figures of the magnetic order that is given, and can change much with that order.", "The remaining notes are on the crystal's structure and ground state.", "r²SCAN can give a metal moments that are too large, or that the real one lacks, and can choose the wrong order."], "caution": "The crystal's structure or ground state is in some doubt; see the notes after the results.", "values": {"plasma_frequency_eV": 1.75, "rms_fermi_velocity_1e5_m_per_s": 3.21, "resistivity_times_mean_free_path_1e-16_ohm_m2": 55.0, "lowest_plasma_frequency_eV": 1.34, "highest_plasma_frequency_eV": 1.94, "resistivity_times_mean_free_path_along_best_axis_1e-16_ohm_m2": 45.2, "resistivity_times_mean_free_path_along_worst_axis_1e-16_ohm_m2": 89.0, "spin_polarisation_of_current_percent": -7}, "structure": {"cell": {"a": 20.944, "b": 7.738, "c": 7.929, "beta": 110.96}, "sites": [["Ba", "4e", 0, 0.1455, 0.25], ["Sr", "8f", 0.111, 0.3683, 0.9012], ["Sr", "8f", 0.2113, 0.0685, 0.6513], ["Ir", "4c", 0.25, 0.25, 0]], "relaxed_in": "r²SCAN", "starting_structure": "a calculated one from the Alexandria database"}, "ground_state": {"method": "r²SCAN", "program": "dft", "energy_above_hull_meV_per_atom": 54, "magnetic_order": "ferromagnetic", "kind_of_order_is_decided_in_this_method": false}, "notes_on_the_results": {"notes": ["The plasma frequency is 1.94 eV along b, 1.91 at 2° from c and 1.34 at 2° from the normal to the bc plane, with a root mean square of 1.75.", "The resistivity times λ is 45.2 × 10⁻¹⁶ Ω m² at 2° from c, 47.2 along b and 89.0 at 2° from the normal to the bc plane, with a harmonic mean of 55.0.", "The mean plasma frequency is 1.19 eV for the majority spin and 1.28 eV for the minority spin, which add in squares. In these sums the two spins have 0.29 and 0.28 states per eV and atom, with root-mean-square velocities of 3.04 and 3.38 × 10⁵ m/s. With one relaxation time, the current's spin polarisation is 7%, in favour of the minority spin.", "The remaining notes are on the crystal's structure and ground state.", "The crystal's relaxation moved far from the starting structure."]}, "run_times": {"this_property": ["r²SCAN single point with band energies, 8 runs (12 atoms, 147 k-points, spin-polarised): from 54 s (bands at 36 k-points) to 2.4 min (bands at 320 k-points) on 16 vCPUs (AMD EPYC), summing to 14 min.", "BoltzTraP2, band interpolation and Boltzmann transport, 4 runs (12 atoms): from 3 s (17 bands, 264 irreducible k-points) to 7 s (16 bands, 814 irreducible k-points) on 4 vCPUs (AMD EPYC), summing to 18 s.", "Together these used 3.9 vCPU-hours."]}}